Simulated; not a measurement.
{"formula": "Ba3Sc2Cr2As2O5", "space_group": "I4/mmm", "property": "relaxed structure and formation energy", "method": {"name": "r²SCAN", "program": "dft", "known_error": "On oxides and halides in our tests, it missed measured formation enthalpies by 0.07 eV per atom and volumes by 1% on average. Its competing phases and elements may have used any of our builds. Put on one zero, their energies agreed within 0.13 meV per atom in nine of ten, but about one magnetic run in fifty ended in another state."}, "notes": ["The hull is built from a list of measured and predicted phases of these elements, in the same method. Most of those were relaxed by a learned potential and then loosely by DFT, which in a few left the potential's cell as it was.", "In our tests the cohesive energies of 22 transition metals missed by 0.4 eV per atom on average, and a compound carries its elements' errors in proportion.", "The states at the Fermi level are averaged over about 0.1 eV.", "A label such as Ba1 counts that element's sites, in the structure's order.", "Our list of phases has no other structure of this formula, so none was compared.", "Without a U, r²SCAN can turn an insulating oxide or halide with moments into a metal.", "r²SCAN can give a metal moments that are too large, or that the real one lacks, and can choose the wrong order."], "values": {"formation_energy_eV_per_atom": -2.5, "energy_above_hull_meV_per_atom": 0, "cohesive_energy_eV_per_atom": 5.43, "band_gap_eV": 0.0, "states_at_fermi_level_per_eV_per_atom": 0.32, "unenhanced_sommerfeld_coefficient_mJ_per_K2_per_mol_of_atoms": 0.76, "density_g_per_cm3": 5.52, "volume_Å3_per_atom": 17.95, "magnetic_order": "antiferromagnetic", "kind_of_order_is_decided_in_this_method": true, "net_moment_μB_per_formula_unit": 0.0, "dimensions_of_bonding": 3, "is_polar": false, "nearest_neighbours_Å": {"Sc–O": 1.98, "Cr–As": 2.56, "Ba–O": 2.69}, "neighbours": {"Ba1": "12 O (4 at 2.94 and 8 at 3.07 Å) [BaO₁₂ cuboctahedron]", "Ba2": "4 O at 2.69 Å and 4 As at 3.45 Å [BaO₄As₄ square antiprism]", "Sc": "5 O (1 at 1.98 and 4 at 2.10 Å) [ScO₅ square pyramid]", "Cr": "4 As at 2.56 Å and 4 Cr at 2.94 Å [CrAs₄ tetrahedron]", "As": "4 Cr at 2.56 Å and 4 Ba at 3.45 Å", "O1": "2 Sc at 1.98 Å (180° apart) and 4 Ba at 2.94 Å", "O2": "2 Sc at 2.10 Å (165° apart) and 4 Ba (2 at 2.69 and 2 at 3.07 Å)"}, "shortest_distances_of_other_pairs_Å": {"Ba–Sc": 3.54, "Ba–Cr": 3.9, "Sc–Sc": 3.96, "Ba–Ba": 3.97}, "lowest_mixture_of_other_formulas": [{"formula": "Ba3Sc4O9", "space_group": "R-3", "share_of_atoms": 0.571, "formation_energy_eV_per_atom": -3.522, "structure_is_by_analogy": true}, {"formula": "BaCr2As2", "space_group": "I4/mmm", "share_of_atoms": 0.268, "formation_energy_eV_per_atom": -0.744, "structure_is_from": "the Materials Project"}, {"formula": "Ba5As4", "space_group": "Cmce", "share_of_atoms": 0.08, "formation_energy_eV_per_atom": -1.357, "structure_is_by_analogy": true}, {"formula": "BaCr2O4", "space_group": "Pmmn", "share_of_atoms": 0.062, "formation_energy_eV_per_atom": -2.631, "structure_is_from": "the Materials Project"}, {"formula": "Cr", "share_of_atoms": 0.018}], "energy_above_that_mixture_meV_per_atom": -15}, "structure": {"cell": {"a": 4.157, "c": 29.087}, "sites": [["Ba", "2a", 0, 0, 0], ["Ba", "4e", 0, 0, 0.1365], ["Sc", "4e", 0, 0, 0.4319], ["Cr", "4d", 0, 0.5, 0.25], ["As", "4e", 0, 0, 0.3014], ["O", "2b", 0, 0, 0.5], ["O", "8g", 0, 0.5, 0.0777]], "relaxed_in": "r²SCAN", "before_relaxation": {"source": "a calculated one from the Open Quantum Materials Database", "space_group": "I4/mmm", "cell": {"a": 4.223, "c": 28.636}, "sites": [["Ba", "2a", 0, 0, 0], ["Ba", "4e", 0, 0, 0.1374], ["Sc", "4e", 0, 0, 0.4306], ["Cr", "4d", 0, 0.5, 0.25], ["As", "4e", 0, 0, 0.3033], ["O", "2b", 0, 0, 0.5], ["O", "8g", 0, 0.5, 0.0784]]}}, "notes_on_the_results": {"notes": ["DFT reaches this structure both by itself and after a learned potential has taken the relaxation's first steps. No distortion of lower symmetry was looked for, except any that an order of spins or orbitals brings, so the crystal may be unstable against one.", "Through its 12 O, Ba1 shares faces with 6 Ba and 8 Sc, and corners with 12 Ba. Through its 4 As and 4 O, Ba2 shares faces with 5 Ba, edges with 4 Sc and 4 Cr, and corners with 8 Ba and 8 Cr. Through its 5 O, Sc shares faces with 4 Ba, edges with 4 Ba, and corners with 5 Sc (Sc–O–Sc 165 to 180°). Through its 4 As, Cr shares edges with 4 Ba and 4 Cr, and corners with 8 Ba and 4 Cr (Cr–As–Cr 109°).", "The formation energy is relative to bcc Ba, hcp Sc (ferromagnetic in r²SCAN, unlike the real metal; the moments lower that metal by about 40 meV per Sc atom), antiferromagnetic bcc Cr, black As (not its usual form) and O₂ molecules.", "The relaxed crystal is itself among the listed phases, one from our own calculations."]}, "run_times": {"relaxation_and_ground_state": ["r²SCAN single point, 4 runs (14 atoms, spin-polarised): from 14 s (49 k-points) to 52 s (200 k-points, light settings) on 4 vCPUs (AMD EPYC), summing to 1.9 min.", "r²SCAN single point, 8 runs (spin-polarised): from 11 s (28 atoms, 100 k-points, light settings) to 46 s (14 atoms, 392 k-points) on 16 vCPUs, summing to 3.2 min.", "r²SCAN relaxation, 5 runs (spin-polarised): from 14 s (14 atoms, 81 k-points, 5 steps) to 37 s (28 atoms, 100 k-points, 5 steps) on 16 vCPUs, summing to 2.1 min.", "r²SCAN single point with band energies (14 atoms, 392 k-points, bands at 106 k-points, spin-polarised): 43 s on 16 vCPUs (AMD EPYC).", "Together these used 1.7 vCPU-hours."]}}